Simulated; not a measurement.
{"material": "amorphous SiO₂/largely crystalline HfO₂ with an oxide layer of 75% Al and 25% Zr", "family": "dipole layers between amorphous silica and largely crystalline hafnia", "design": {"dopant": "Al", "codopant": "Zr", "share": 25}, "added_cations_1e14_per_cm2": {"Al": 5.44, "Zr": 1.81}, "method": "Learned potentials made this structure. NEP89 quenched the two films, and PET-MAD relaxed them, and then, with every mass set to 25 u, melted the middle of the stack at 5000 K, held it at 3200 K for 4.5 ps, cooled it to 1400 K in 9 ps and then to 100 K, and relaxed it. r²SCAN at 500 eV (PAW, Γ point, dipole correction) then relaxed it for up to 12 steps, towards 0.12 eV/Å. Atoms tagged 0 stayed where the potentials put them, and those tagged 2 moved as one body. The undoped stacks' and crystalline oxides' values were calculated beforehand in the DFT code, with the same PAW files. A threshold shift is the vacuum step of a blank, which is the same stack with a layer of HfO₂, less this stack's.", "check_against_measurements": "This method missed its check: for six elements, differences between mean shifts were 0.32 V off, where 0.25 was allowed and predicting no change gives 0.44. That supports a large change's direction, and not its size. The other quantities are unchecked. Measured with Al alone, in other stacks: +40 mV for each 10¹⁴/cm² (Suarez-Segovia et al., IEEE Electron Device Letters), and +0.12 V for 0.56 nm of its oxide (Zheng et al., IEEE Transactions on Electron Devices, 2022). No measured shift was compared for Zr.", "limits": "There is no silicon channel, gate metal or fixed charge, and the layer was put at the interface by hand. The potentials have no explicit long-range electrostatics. PET-MAD's energies favour large dipoles more than r²SCAN's do, so it probably exaggerates differences between layers. The slab's free faces can set its gap. The melt's height is fixed by an assumed volume for each oxide, which the added thickness mostly repeats.", "note": "This is one small glass. Its step scatters from glass to glass by 0.6 to 1.2 V, depending on the layer, so only the mean of many is a prediction. A state's shares are as the DFT code divides it among the atoms, and another division would give other shares.", "zero_of_the_shifts": "The blank only adds HfO₂ to HfO₂, which should shift nothing, yet its vacuum step lies 0.26 ± 0.05 V from that of the stack with no layer, for an unknown cause. So the zero of these shifts is unsure by about that much, and those from the blank were mostly more negative than the measured ones.", "threshold_shift_of_all_cells_V": {"mean": 0.137, "standard_error": 0.077, "cells": 126, "mean_from_the_stack_with_no_layer": 0.397}, "r2SCAN": {"vacuum_step_hafnia_less_silica_eV": 0.041, "slab_gap_eV": 4.111, "highest_filled_state_shares": {"Si": 0.0, "O": 0.95, "Hf": 0.0, "Zr": 0.0, "Al": 0.05}, "lowest_empty_state_shares": {"Si": 0.02, "O": 0.29, "Hf": 0.0, "Zr": 0.68, "Al": 0.0}, "threshold_shift_V": -0.437, "largest_force_left_eV_per_angstrom": 0.086, "dopants": {"Al": {"effective_coordination_number": 4.2, "oxygen_bond_angstrom": 1.802, "share_of_its_oxygens_on_Si": 0.26, "share_of_its_oxygens_on_Hf": 0.53}, "Zr": {"effective_coordination_number": 4.75, "oxygen_bond_angstrom": 2.066, "share_of_its_oxygens_on_Si": 0.64, "share_of_its_oxygens_on_Hf": 0.27}}, "Si_O_Si_bridges": 43, "oxygens_on_one_Si": 10, "O_O_bonds": 0}, "structure_from_the_learned_potentials": {"cell_angstrom": [10.5, 10.5, 30.0], "elements": "Si O O Si Si Si Si O O Si Si O Si O O O O O O Si O O Si O O O O Si O Si O Si O O O O O O Si O O O Si O Si O Si Si O Si O Si Si O O Si O O O O O O O Si O Si O O O O O O O O O O Hf O O O O O O Hf Hf O Hf Hf Hf Hf O Hf O O Hf Hf Hf O O O O O O Hf Hf O O O O O O O Hf O O Hf O O O O O Hf O Hf O O O O O O O Hf O Hf O Hf Hf O O O Hf O Hf Hf O O Zr O Zr O O O Al O Al Al Al O O O Al Al O O O", "tags": "111001111100101010001101100110101000101010111000011100101001101101110101111211211211111112111211211121221121112122111221211122121221121121112211111111111111111111111", "positions_angstrom": [[2.706, 9.808, 12.985], [4.581, 4.69, 10.794], [10.388, 9.536, 12.506], [3.596, 3.694, 6.832], [5.059, 10.08, 8.652], [6.389, 5.824, 13.329], [0.472, 5.327, 13.307], [8.504, 0.683, 12.106], [2.509, 2.468, 12.972], [0.401, 8.295, 13.38], [6.963, 6.134, 8.42], [6.933, 4.547, 8.71], [9.352, 9.961, 11.342], [4.485, 0.013, 5.442], [4.248, 7.404, 10.975], [4.47, 0.942, 7.956], [0.499, 2.042, 11.42], [0.477, 1.61, 8.099], [4.698, 9.013, 7.504], [1.615, 8.083, 7.291], [4.589, 5.98, 13.1], [10.46, 5.917, 9.536], [4.222, 6.594, 6.785], [0.288, 4.595, 11.786], [8.191, 3.508, 10.941], [10.227, 4.294, 7.442], [6.672, 10.283, 8.819], [4.788, 8.886, 11.354], [2.269, 0.185, 11.698], [5.058, 1.201, 6.439], [8.444, 2.353, 14.153], [3.952, 9.093, 6.041], [9.956, 10.471, 9.933], [4.401, 7.62, 5.505], [2.312, 8.982, 6.082], [0.42, 6.954, 7.219], [10.36, 6.805, 13.053], [8.428, 6.353, 7.717], [4.347, 3.33, 9.908], [5.656, 6.439, 7.528], [8.142, 10.118, 14.953], [4.059, 3.789, 8.38], [2.103, 1.793, 11.566], [3.184, 2.364, 10.497], [7.238, 3.244, 9.651], [4.502, 2.638, 5.988], [7.608, 0.792, 7.92], [0.862, 3.185, 7.916], [8.03, 2.126, 8.791], [7.336, 7.683, 11.076], [2.007, 8.348, 13.072], [1.031, 5.019, 10.362], [9.959, 5.845, 7.958], [2.048, 3.235, 6.816], [8.722, 8.482, 11.04], [10.395, 0.1, 8.353], [6.92, 7.198, 9.607], [1.39, 3.783, 9.343], [3.802, 5.15, 6.184], [4.399, 9.794, 10.076], [4.248, 9.436, 12.759], [8.996, 0.065, 7.491], [3.541, 2.343, 15.28], [3.885, 5.941, 11.518], [0.916, 9.347, 8.092], [2.28, 1.839, 14.463], [5.792, 2.605, 10.031], [6.363, 8.858, 11.589], [6.688, 1.162, 6.604], [2.311, 5.755, 11.066], [2.917, 7.122, 7.7], [7.098, 6.348, 11.96], [3.394, 0.049, 20.327], [3.812, 2.445, 20.56], [1.726, 3.56, 19.582], [6.726, 0.32, 24.558], [1.288, 8.803, 16.506], [8.33, 8.165, 17.254], [8.656, 6.096, 22.918], [2.94, 5.065, 16.926], [5.046, 0.411, 16.658], [9.92, 4.056, 22.177], [0.2, 8.589, 14.934], [4.831, 4.57, 17.866], [7.185, 6.539, 16.531], [7.44, 0.354, 17.767], [2.694, 1.622, 18.886], [5.205, 7.136, 19.86], [0.156, 2.426, 21.198], [5.254, 5.896, 23.427], [6.633, 8.436, 20.657], [5.539, 2.275, 21.533], [0.781, 8.469, 19.983], [3.566, 9.488, 23.386], [2.634, 8.872, 19.543], [10.328, 6.009, 21.62], [7.593, 7.674, 22.212], [6.068, 1.523, 19.613], [6.184, 2.566, 16.056], [2.449, 0.151, 14.361], [6.638, 4.898, 24.402], [0.068, 4.285, 16.913], [0.358, 7.597, 22.682], [5.486, 9.939, 23.368], [9.719, 7.619, 18.682], [0.17, 5.82, 19.611], [7.4, 2.763, 22.468], [6.05, 6.233, 21.591], [2.652, 9.944, 17.75], [3.581, 7.828, 21.052], [1.978, 2.56, 22.303], [9.091, 7.55, 20.723], [2.73, 0.631, 22.13], [6.052, 7.967, 23.538], [6.65, 3.588, 18.315], [6.923, 10.225, 19.722], [8.618, 5.935, 18.131], [6.372, 0.352, 21.75], [4.612, 4.183, 22.404], [6.164, 8.417, 16.218], [3.5, 6.628, 23.93], [3.002, 4.209, 21.228], [3.594, 7.542, 18.438], [9.928, 0.983, 18.312], [8.535, 9.354, 22.829], [9.879, 0.888, 22.273], [10.394, 9.584, 17.671], [8.891, 2.484, 24.507], [9.432, 2.697, 19.508], [1.827, 5.722, 21.895], [4.446, 1.374, 22.954], [1.316, 5.056, 18.134], [5.245, 5.476, 16.008], [8.168, 1.012, 23.388], [3.156, 7.906, 15.774], [10.159, 9.407, 21.523], [8.292, 4.139, 23.603], [1.158, 1.676, 17.684], [0.992, 0.881, 20.144], [5.358, 9.173, 18.854], [2.45, 7.755, 22.685], [1.445, 9.686, 22.434], [4.512, 9.019, 17.056], [8.584, 3.942, 17.995], [1.901, 5.427, 14.038], [6.041, 6.276, 18.268], [3.48, 6.013, 15.185], [7.007, 6.693, 14.504], [9.416, 2.836, 12.308], [4.238, 2.604, 17.972], [9.131, 2.25, 16.872], [0.793, 2.115, 14.93], [7.629, 0.713, 13.767], [8.967, 10.17, 19.898], [10.048, 3.137, 15.561], [5.062, 1.487, 15.219], [7.195, 3.45, 14.938], [5.947, 1.093, 13.806], [4.064, 5.181, 19.683], [9.996, 4.242, 14.02], [5.997, 1.826, 17.758], [7.568, 9.579, 16.448], [6.558, 4.254, 13.538], [0.864, 7.109, 17.465], [8.007, 4.575, 16.043]]}, "structure_after_r2SCAN": {"cell_angstrom": [10.5, 10.5, 30.0], "elements": "Si O O Si Si Si Si O O Si Si O Si O O O O O O Si O O Si O O O O Si O Si O Si O O O O O O Si O O O Si O Si O Si Si O Si O Si Si O O Si O O O O O O O Si O Si O O O O O O O O O O Hf O O O O O O Hf Hf O Hf Hf Hf Hf O Hf O O Hf Hf Hf O O O O O O Hf Hf O O O O O O O Hf O O Hf O O O O O Hf O Hf O O O O O O O Hf O Hf O Hf Hf O O O Hf O Hf Hf O O Zr O Zr O O O Al O Al Al Al O O O Al Al O O O", "tags": "111001111100101010001101100110101000101010111000011100101001101101110101111211211211111112111211211121221121112122111221211122121221121121112211111111111111111111111", "positions_angstrom": [[2.516, 9.644, 12.824], [4.437, 4.589, 10.804], [10.271, 9.485, 12.471], [3.596, 3.694, 6.832], [5.059, 10.08, 8.652], [6.263, 5.741, 13.224], [0.304, 5.244, 13.224], [8.396, 0.62, 12.002], [2.456, 2.274, 12.838], [0.234, 8.16, 13.252], [6.963, 6.134, 8.42], [6.933, 4.547, 8.71], [9.263, 9.903, 11.284], [4.485, 0.013, 5.442], [4.227, 7.335, 10.843], [4.47, 0.942, 7.956], [0.443, 1.941, 11.284], [0.477, 1.61, 8.099], [4.698, 9.013, 7.504], [1.615, 8.083, 7.291], [4.482, 5.974, 13.013], [10.412, 5.902, 9.54], [4.222, 6.594, 6.785], [0.252, 4.474, 11.731], [8.158, 3.488, 10.94], [10.227, 4.294, 7.442], [6.672, 10.283, 8.819], [4.73, 8.806, 11.322], [2.16, 0.025, 11.515], [5.058, 1.201, 6.439], [8.26, 2.267, 14.026], [3.952, 9.093, 6.041], [9.917, 10.407, 9.903], [4.401, 7.62, 5.505], [2.312, 8.982, 6.082], [0.42, 6.954, 7.219], [10.16, 6.692, 12.877], [8.428, 6.353, 7.717], [4.3, 3.248, 9.886], [5.656, 6.439, 7.528], [7.979, 10.025, 14.797], [4.059, 3.789, 8.38], [2.034, 1.645, 11.417], [3.148, 2.218, 10.375], [7.215, 3.236, 9.646], [4.502, 2.638, 5.988], [7.608, 0.792, 7.92], [0.862, 3.185, 7.916], [8.03, 2.126, 8.791], [7.262, 7.62, 11.066], [1.829, 8.177, 12.889], [0.982, 4.998, 10.35], [9.959, 5.845, 7.958], [2.048, 3.235, 6.816], [8.643, 8.424, 10.99], [10.395, 0.1, 8.353], [6.861, 7.223, 9.57], [1.39, 3.783, 9.343], [3.802, 5.15, 6.184], [4.413, 9.773, 10.072], [4.073, 9.282, 12.701], [8.996, 0.065, 7.491], [3.299, 2.118, 15.194], [3.802, 5.91, 11.444], [0.916, 9.347, 8.092], [2.078, 1.658, 14.304], [5.773, 2.583, 10.012], [6.29, 8.761, 11.656], [6.688, 1.162, 6.604], [2.222, 5.788, 11.036], [2.917, 7.122, 7.7], [7.007, 6.234, 11.856], [3.212, -0.065, 20.147], [3.629, 2.322, 20.392], [1.554, 3.456, 19.402], [6.56, 0.214, 24.374], [1.125, 8.689, 16.349], [8.154, 8.086, 17.116], [8.49, 5.99, 22.734], [2.788, 4.967, 16.774], [4.896, 0.31, 16.51], [9.754, 3.95, 21.992], [0.022, 8.368, 14.81], [4.667, 4.483, 17.72], [7.038, 6.444, 16.401], [7.277, 0.259, 17.6], [2.522, 1.517, 18.69], [5.041, 7.044, 19.701], [-0.015, 2.326, 21.024], [5.088, 5.79, 23.243], [6.485, 8.328, 20.468], [5.364, 2.177, 21.355], [0.608, 8.366, 19.8], [3.4, 9.382, 23.202], [2.456, 8.767, 19.363], [10.161, 5.9, 21.448], [7.426, 7.568, 22.028], [5.896, 1.417, 19.438], [5.984, 2.48, 15.89], [2.179, -0.027, 14.193], [6.472, 4.792, 24.217], [-0.082, 4.179, 16.757], [0.192, 7.491, 22.498], [5.32, 9.833, 23.183], [9.543, 7.522, 18.526], [-0.012, 5.704, 19.436], [7.234, 2.657, 22.284], [5.884, 6.127, 21.406], [2.487, 9.856, 17.584], [3.411, 7.734, 20.868], [1.812, 2.453, 22.118], [8.924, 7.437, 20.552], [2.564, 0.525, 21.946], [5.886, 7.861, 23.354], [6.486, 3.487, 18.15], [6.754, 10.118, 19.549], [8.457, 5.838, 17.962], [6.205, 0.246, 21.566], [4.446, 4.077, 22.22], [5.998, 8.316, 16.056], [3.334, 6.522, 23.746], [2.826, 4.09, 21.062], [3.42, 7.442, 18.253], [9.765, 0.874, 18.144], [8.369, 9.248, 22.645], [9.713, 0.782, 22.089], [10.23, 9.489, 17.482], [8.725, 2.377, 24.323], [9.242, 2.582, 19.351], [1.661, 5.616, 21.711], [4.28, 1.268, 22.77], [1.157, 4.966, 17.977], [5.093, 5.406, 15.862], [8.002, 0.906, 23.204], [2.998, 7.829, 15.612], [9.992, 9.298, 21.358], [8.126, 4.033, 23.419], [0.984, 1.572, 17.477], [0.811, 0.789, 19.934], [5.18, 9.064, 18.692], [2.284, 7.649, 22.501], [1.279, 9.58, 22.25], [4.349, 8.923, 16.892], [8.421, 3.842, 17.852], [1.724, 5.354, 13.955], [5.882, 6.174, 18.123], [3.333, 5.94, 15.068], [6.924, 6.606, 14.373], [9.374, 2.71, 12.255], [4.071, 2.517, 17.814], [8.96, 2.153, 16.714], [0.56, 2.011, 14.638], [7.453, 0.636, 13.631], [8.803, 10.036, 19.709], [9.884, 3.03, 15.431], [4.879, 1.375, 15.069], [7.018, 3.365, 14.799], [5.763, 0.979, 13.654], [3.89, 5.081, 19.521], [9.811, 4.169, 13.918], [5.825, 1.738, 17.599], [7.391, 9.484, 16.286], [6.348, 4.169, 13.424], [0.709, 7.009, 17.318], [7.835, 4.469, 15.907]]}, "run_times": ["melt and quench of 2 cells with the learned potential PET-MAD, 64 runs (165 atoms): 2,112 to 6,407 s each on 4 vCPUs (AMD EPYC, Intel Xeon).", "r²SCAN relaxation, 128 runs (165 atoms): 99 to 1,020 s each on 16 vCPUs (AMD EPYC, Intel Xeon).", "HSE06 single point, 3 runs (165 atoms): 383 to 416 s each on 16 vCPUs (AMD EPYC)."]}